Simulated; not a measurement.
{"material": "amorphous Si₄₂Hf₃₂Ge₂₆ oxide", "nominal_atomic_percent": {"Ge": 8.67, "Hf": 10.67, "O": 66.67, "Si": 14.0}, "how_its_cells_were_made": "The learned potential PET-MAD-S 1.6 cooled 6 melts of about 100 atoms (starting temperature 4200 to 4500 K) at 92 to 99 K/ps, with its pressure corrected to DFT's, to 45% of their starting temperature, and then to 300 K in a few ps. VASP, in r²SCAN+rVV10 without spin, then relaxed each glass's atoms and volume at 0 K. Springs kept the hot anions from pairing. So fast a quench leaves more disorder than a real glass has, and the composition may really crystallise or unmix.", "cell": "Number 2 of 6. One cell's values scatter about the glass's.", "atoms_in_the_cell": {"Ge": 9, "Hf": 11, "O": 68, "Si": 14}, "structure": {"method": "A learned potential's quench, last relaxed in r²SCAN+rVV10 by our DFT code.", "cubic_cell_side_angstrom": 11.466, "positions_angstrom": {"Ge": [[7.54, 3.3, 1.45], [7.68, 4.26, 10.1], [1.55, 4.22, 4.51], [10.3, 4.09, 8.46], [3.26, 3.88, 7.1], [2.3, 1.63, 2.68], [5.03, 5.37, 9.31], [6.54, 6.22, 5.81], [2.75, 10.36, 10.23]], "Hf": [[5.72, 1.65, 3.15], [1.17, 1.53, 8.82], [9.88, 0.96, 6.99], [3.94, 10.34, 3.91], [1.0, 9.74, 1.97], [5.6, 5.35, 2.71], [2.45, 6.9, 2.51], [8.04, 6.7, 1.09], [10.54, 6.58, 3.47], [11.33, 5.95, 11.45], [6.57, 0.08, 6.09]], "O": [[4.26, 6.13, 10.67], [6.89, 10.79, 9.92], [7.58, 7.29, 6.69], [10.87, 2.45, 8.13], [8.34, 10.65, 2.51], [1.16, 5.59, 3.47], [2.96, 9.01, 2.71], [2.62, 11.19, 5.11], [5.71, 11.25, 4.29], [8.31, 8.64, 0.77], [6.11, 6.72, 1.44], [2.02, 1.96, 1.05], [8.43, 7.88, 9.12], [8.06, 5.77, 10.85], [5.5, 11.34, 7.72], [1.9, 6.49, 0.41], [9.74, 5.02, 4.42], [1.15, 0.31, 3.11], [2.59, 4.82, 5.77], [8.86, 0.73, 8.8], [2.52, 3.01, 3.69], [10.05, 6.05, 1.5], [10.59, 9.9, 1.59], [8.46, 0.45, 0.12], [4.41, 9.91, 9.89], [4.64, 8.91, 5.05], [0.17, 3.35, 5.02], [1.11, 9.33, 6.69], [3.67, 5.35, 1.68], [2.08, 10.13, 0.36], [11.22, 7.43, 5.17], [3.66, 5.06, 8.31], [7.71, 4.83, 2.22], [0.62, 2.38, 10.46], [9.48, 10.06, 10.17], [10.73, 8.78, 8.34], [4.08, 6.58, 3.73], [0.13, 11.31, 8.17], [7.99, 1.84, 2.4], [2.61, 0.51, 9.67], [0.45, 4.19, 0.93], [11.4, 0.46, 5.61], [10.5, 4.85, 6.9], [5.96, 3.98, 9.82], [10.59, 7.66, 10.71], [6.77, 4.54, 6.28], [0.63, 7.79, 2.34], [6.6, 1.93, 5.32], [9.36, 2.61, 5.94], [3.85, 0.84, 2.88], [2.65, 4.02, 11.0], [5.36, 3.66, 4.13], [6.28, 6.39, 8.71], [2.15, 2.72, 7.64], [1.7, 9.37, 9.23], [6.68, 6.32, 4.12], [6.16, 0.39, 1.65], [6.19, 8.95, 8.18], [9.21, 8.06, 3.06], [8.15, 3.08, 11.32], [2.36, 7.66, 5.14], [11.03, 4.96, 9.76], [8.57, 3.96, 8.66], [4.67, 2.97, 6.63], [0.72, 9.67, 4.25], [5.77, 3.23, 1.72], [4.83, 6.59, 6.23], [8.43, 11.26, 6.24]], "Si": [[10.2, 3.96, 5.56], [9.79, 8.57, 9.65], [3.15, 5.43, 0.13], [4.0, 7.43, 5.13], [5.69, 10.29, 8.97], [1.04, 11.24, 4.74], [8.44, 11.29, 10.05], [9.13, 9.31, 1.99], [7.77, 0.36, 1.56], [7.14, 7.66, 8.22], [0.94, 8.44, 5.38], [0.54, 9.72, 8.16], [1.37, 3.15, 0.15], [5.88, 3.37, 5.64]]}}, "density": {"method": "The volume that VASP's r²SCAN+rVV10 gave after the learned potential's quench.", "known_error": "It was 4% from the measured density (root mean square) in 45 oxide glasses and dense films.", "g_per_cm3": 4.51}, "thermal_conductivity": {"method": "Calculated by the harmonic theory of Allen and Feldman, in r²SCAN+rVV10 without spin, by our plane-wave PAW DFT code. That relaxed the cell's atoms again at its volume, to 0.003 eV/Å, and found its force constants by perturbation theory, at 500 eV and Γ. They were interpolated to 4×4×4 wavevectors, with the long-ranged forces of the Born charges. A mode's diffusivity sums its couplings to the others by the heat flux, and we gave that sum's delta function a Gaussian's standard deviation of 1.2 meV, which is four spacings of the lower half of the modes. The modes have Bose–Einstein statistics, and the structure is frozen at every temperature. Anharmonicity, the long free paths of sound waves, any electrons' heat and a film's interfaces are left out.", "known_error": "It usually reads low, and it failed its check on films. For about 55 bulk oxide glasses at room temperature, it gave a median 0.8 of the measured value, and 0.65 to 1.1 for eight in ten. About a quarter of those were measured as diffusivities, which we multiplied by our own heat capacities. For 19 oxide and nitride films the median was 0.8 too, but that range was 0.5 to 1.6, and it predicted the changes between one laboratory's films no better than assuming none. In–Zn and In–Ga–Zn oxides read 0.45 to 0.75, and no oxide of Hf or Zr could be checked. Other temperatures are nearly unchecked, and the cold values can be much lower still, as Si₃N₄'s was at 100 K.", "at_300_k_w_per_m_k": 0.527, "along_x_y_and_z_at_300_k_w_per_m_k": [0.545, 0.519, 0.517], "by_temperature_w_per_m_k": {"100 K": 0.303, "150 K": 0.391, "200 K": 0.451, "250 K": 0.494, "300 K": 0.527, "400 K": 0.572, "500 K": 0.601, "600 K": 0.619}}, "dielectric_response": {"method": "Perturbation theory in r²SCAN+rVV10 by our DFT code, on a shifted 2×2×2 mesh, with the ions' part from the harmonic modes at Γ. One soft mode can dominate that part in a cell.", "known_error": "These weren't themselves checked against measurements. In 356 oxide cells both constants were a median 2% above those of a method in VASP, whose static constant erred by about 25% against measured oxides. That one was 1.6 to 1.8 times too high for five of nine films with much La or Zr, and only 0.4 to 0.6 of the four highest measured constants, those of Nb₂O₅, SrTa₂O₆, LaLuO₃ and a bismuth borate.", "electronic_dielectric_constant": 2.79, "static_dielectric_constant": 6.97, "mean_born_charges_e": {"Ge": 3.35, "Hf": 4.42, "O": -1.85, "Si": 3.38}}, "run_times": ["r²SCAN+rVV10 relaxation, perturbation theory with a field and Allen–Feldman sums in our DFT code (102 atoms): 748 s on 16 vCPUs (AMD EPYC)."]}